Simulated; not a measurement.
{"material": "amorphous Ta₅₀Ti₃₀Pb₂₀ oxide", "nominal_atomic_percent": {"O": 67.21, "Pb": 6.56, "Ta": 16.39, "Ti": 9.84}, "how_its_cells_were_made": "The learned potential PET-MAD-S 1.6 cooled 6 melts of about 98 atoms (starting temperature 4000 to 4400 K) at 87 to 97 K/ps, with its pressure corrected to DFT's, to 45% of their starting temperature, and then to 300 K in a few ps. VASP, in r²SCAN+rVV10 without spin, then relaxed each glass's atoms and volume at 0 K. Springs kept the hot anions from pairing. So fast a quench leaves more disorder than a real glass has, and the composition may really crystallise or unmix.", "cell": "Number 3 of 6. One cell's values scatter about the glass's.", "atoms_in_the_cell": {"O": 65, "Pb": 7, "Ta": 16, "Ti": 9}, "structure": {"method": "A learned potential's quench, last relaxed in r²SCAN+rVV10 by our DFT code.", "cubic_cell_side_angstrom": 11.158, "positions_angstrom": {"O": [[0.6, 10.01, 7.55], [0.61, 1.55, 5.18], [5.12, 9.05, 1.12], [5.54, 2.05, 9.25], [7.37, 6.68, 5.64], [4.39, 3.62, 7.26], [9.55, 11.11, 4.7], [9.82, 4.16, 1.83], [10.51, 1.54, 2.91], [9.31, 10.6, 1.63], [5.27, 1.78, 2.74], [1.15, 10.88, 3.34], [9.93, 10.51, 9.36], [9.66, 1.6, 0.32], [2.74, 2.39, 3.44], [1.2, 6.37, 4.99], [8.35, 2.38, 3.74], [10.12, 6.8, 1.13], [7.44, 4.92, 3.34], [8.94, 5.99, 9.36], [10.58, 8.86, 2.85], [2.64, 1.98, 0.72], [3.54, 9.52, 7.16], [10.94, 8.95, 0.05], [9.39, 5.03, 7.13], [5.0, 2.48, 0.32], [4.49, 6.46, 6.43], [3.17, 4.57, 0.99], [8.06, 8.24, 8.33], [11.04, 7.44, 8.79], [3.19, 5.82, 8.56], [9.86, 7.35, 6.28], [1.88, 1.11, 9.12], [2.31, 9.12, 1.2], [5.02, 9.11, 9.43], [7.3, 3.2, 7.42], [6.05, 9.12, 6.36], [10.46, 3.52, 9.01], [1.06, 5.39, 10.25], [6.93, 10.45, 8.61], [7.1, 0.39, 0.08], [3.43, 7.08, 10.95], [5.25, 4.95, 9.9], [5.24, 7.92, 3.8], [6.65, 5.89, 8.04], [5.04, 4.28, 2.72], [3.0, 3.4, 9.66], [3.74, 10.86, 3.96], [5.8, 0.64, 6.64], [2.06, 9.47, 9.58], [8.25, 9.27, 10.99], [5.98, 2.97, 5.12], [10.48, 3.87, 5.05], [6.54, 7.29, 10.5], [7.96, 7.63, 2.21], [7.8, 3.66, 9.93], [7.37, 2.74, 1.41], [7.56, 5.41, 0.74], [4.07, 0.33, 8.59], [9.46, 1.8, 6.78], [0.68, 5.36, 7.37], [9.89, 6.17, 3.82], [8.31, 1.36, 9.31], [2.63, 0.81, 6.31], [3.62, 11.04, 11.04]], "Pb": [[1.16, 7.4, 2.21], [8.85, 10.49, 7.19], [2.21, 7.29, 6.97], [5.48, 6.68, 1.75], [5.67, 10.39, 2.98], [1.86, 3.09, 7.64], [1.37, 0.08, 0.76]], "Ta": [[8.37, 6.64, 7.31], [10.7, 5.77, 5.48], [9.36, 8.57, 1.32], [3.83, 2.94, 1.91], [0.18, 9.15, 9.38], [3.71, 1.63, 10.09], [6.52, 3.15, 3.35], [5.72, 7.53, 5.52], [8.8, 5.73, 2.3], [10.02, 2.05, 4.93], [6.8, 2.18, 10.69], [10.82, 5.38, 8.97], [7.11, 5.53, 10.08], [3.73, 9.02, 11.05], [2.33, 0.8, 4.38], [2.32, 10.82, 7.82]], "Ti": [[2.94, 5.26, 10.48], [6.92, 8.9, 9.69], [8.88, 0.07, 10.82], [5.3, 10.34, 7.7], [9.25, 2.48, 1.87], [4.79, 5.23, 8.02], [10.41, 10.76, 3.21], [8.86, 2.76, 8.3], [5.81, 2.43, 6.87]]}}, "density": {"method": "The volume that VASP's r²SCAN+rVV10 gave after the learned potential's quench.", "known_error": "It was 4% from the measured density (root mean square) in 45 oxide glasses and dense films.", "g_per_cm3": 6.95}, "thermal_conductivity": {"method": "Calculated by the harmonic theory of Allen and Feldman, in r²SCAN+rVV10 without spin, by our plane-wave PAW DFT code. That relaxed the cell's atoms again at its volume, to 0.003 eV/Å, and found its force constants by perturbation theory, at 500 eV and Γ. They were interpolated to 4×4×4 wavevectors, with the long-ranged forces of the Born charges. A mode's diffusivity sums its couplings to the others by the heat flux, and we gave that sum's delta function a Gaussian's standard deviation of 1.1 meV, which is four spacings of the lower half of the modes. The modes have Bose–Einstein statistics, and the structure is frozen at every temperature. Anharmonicity, the long free paths of sound waves, any electrons' heat and a film's interfaces are left out.", "known_error": "It usually reads low, and it failed its check on films. For about 55 bulk oxide glasses at room temperature, it gave a median 0.8 of the measured value, and 0.65 to 1.1 for eight in ten. About a quarter of those were measured as diffusivities, which we multiplied by our own heat capacities. For 19 oxide and nitride films the median was 0.8 too, but that range was 0.5 to 1.6, and it predicted the changes between one laboratory's films no better than assuming none. In–Zn and In–Ga–Zn oxides read 0.45 to 0.75, and no oxide of Hf or Zr could be checked. Other temperatures are nearly unchecked, and the cold values can be much lower still, as Si₃N₄'s was at 100 K.", "at_300_k_w_per_m_k": 0.648, "along_x_y_and_z_at_300_k_w_per_m_k": [0.586, 0.728, 0.629], "by_temperature_w_per_m_k": {"100 K": 0.327, "150 K": 0.45, "200 K": 0.538, "250 K": 0.602, "300 K": 0.648, "400 K": 0.706, "500 K": 0.739, "600 K": 0.759}}, "dielectric_response": {"method": "Perturbation theory in r²SCAN+rVV10 by our DFT code, on a shifted 2×2×2 mesh, with the ions' part from the harmonic modes at Γ. One soft mode can dominate that part in a cell.", "known_error": "These weren't themselves checked against measurements. In 356 oxide cells both constants were a median 2% above those of a method in VASP, whose static constant erred by about 25% against measured oxides. That one was 1.6 to 1.8 times too high for five of nine films with much La or Zr, and only 0.4 to 0.6 of the four highest measured constants, those of Nb₂O₅, SrTa₂O₆, LaLuO₃ and a bismuth borate.", "electronic_dielectric_constant": 4.65, "static_dielectric_constant": 29.3, "mean_born_charges_e": {"O": -2.59, "Pb": 3.3, "Ta": 6.18, "Ti": 5.18}}, "run_times": ["r²SCAN+rVV10 relaxation, perturbation theory with a field and Allen–Feldman sums in our DFT code (97 atoms): 545 s on 16 vCPUs (AMD EPYC)."]}